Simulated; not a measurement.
{"material": "ZrO2 with Sc on 3.12% of the cation sites and Nb on 3.12% of the cation sites, stress-free", "series": ["Fluorite oxides with 1 Sc on cation sites and 1 Nb on cation sites, in a cell of 32 formula units, stress-free: the host changes", "ZrO2 with 1 X on cation sites and 1 Nb on cation sites, in a cell of 32 formula units, stress-free: the element X changes", "ZrO2 with 1 Sc on cation sites and 1 X on cation sites, in a cell of 32 formula units, stress-free: the element X changes", "ZrO2 with n Sc on cation sites and n Nb on cation sites, in a cell of 32 formula units, stress-free: the number n changes"], "method": "Plane-wave PAW DFT in our DFT code, with static nuclei, in a neutral periodic cell of 32 formula units, Zr30ScNbO64. Structures were searched with the learned potential PET-MAD, which also proposed the steps, and relaxed on r²SCAN+rVV10's forces at the k-point (¼, ¼, ¼). Values in r²SCAN, PBEsol and LDA are each relaxed again in that functional, on its own lattice, and HSE06's are single points on the r²SCAN+rVV10 structures. Energies, gaps and charges are taken on four k-points that include Γ, after a search for lower electronic states, which also tries spin in the main method, and in the others if the gap is narrow. A gap is between the last filled and the first empty level there, a defect's included. The smooth cutoff is centred at 570 eV, or 510 eV in HSE06. The cell's edges are free and its angles held, but for the monoclinic phase's own. The polar phase's long axis is a, its polar and spacer layers alternate along b, and its polar axis is c. Space groups are those of the pure oxides. Each phase was tested for a plateau by relaxing its atoms further, towards 0.001 eV/Å, and then its cell if they moved, and any fall of over 0.5 meV per formula unit was kept. The cations are in one fixed quasi-random arrangement. Coordinations are Hoppe's effective ones, with their weighted bond lengths. The search for the tetragonal phase leans against forms in which Hf and Zr lose their eighth bond, and of two searches for a sevenfold phase, one that keeps it whole is preferred to one that half collapses. Two cells' levels are lined up by the mean electrostatic potential at their O atoms. There is no vibrational, surface or interface energy.", "known_errors": ["The checks against measurements give mean differences, for r²SCAN+rVV10 unless another method is named. Our marks were set beforehand. A value's is in brackets, and changes between compositions or stresses have to be within 50% of their size, with 80% going the right way.", "The polar phase's lattice constants, against measured ones of HfO2 with Ce, Y or Zr and of ZrO2: 0.6% off on 16 values (mark 1%). This met our marks.", "The HSE06 gap, against a film of Hf0.5Zr0.5O2: 6% too high on 1 value (mark 10%). This met our marks.", "The tetragonal phase's energy over the monoclinic's at 0 K, against the heats of that change in hot HfO2 and ZrO2: 28% too high on 2 values (mark 30%); the change is 98% off. This missed our marks.", "Whether the dopants with which one lab found a high remanent polarisation (Y, La, Sr, Ba, Nd, Sm and Er) favour polar over monoclinic HfO2, at 6.25%, more than those with a low one (Al, Ga, In, Mg, Co and Ni): 42 of 42 pairs go the right way. This met our marks. The order within either group wasn't tested.", "Which way HfO2's phases move with more Y, Sr, Ba, Mg or Ce, against experiment: 5 of 6 go the right way. This met our marks. The wrong one is Mg's.", "Other dopants weren't checked, nor the effects of vacancies or strain.", "VASP's r²SCAN+rVV10 differs by 6% on 23 energies (of 36 meV per formula unit on average).", "In undoped crystals, on 33 energies (of 47 meV per formula unit on average), the differences from the RPA are 6% for r²SCAN+rVV10, 33% for r²SCAN, 13% for PBEsol, 35% for LDA and 50% for HSE06.", "A doped cell's stress-free phases are searched twice, the second time harder. So a lower form may remain.", "Another quasi-random arrangement of the dopants changed 84 energies between phases by 24% on average, and 28 meV per formula unit at most."], "energy_over_the_polar_phase_meV_per_formula_unit": {"monoclinic (P2₁/c)": {"r²SCAN+rVV10": -35.1, "r²SCAN": -51.0, "PBEsol": -53.4, "LDA": -40.5, "HSE06": -62.5, "methods_agree_on_the_sign": "yes"}, "antipolar orthorhombic (Pbca)": {"r²SCAN+rVV10": -13.6, "r²SCAN": -9.5, "PBEsol": -11.0, "LDA": -13.2, "HSE06": -6.8, "methods_agree_on_the_sign": "yes"}, "tetragonal (P4₂/nmc)": {"r²SCAN+rVV10": 25.7, "r²SCAN": 28.6, "PBEsol": 25.6, "LDA": 11.4, "HSE06": 29.6, "methods_agree_on_the_sign": "yes"}}, "lowest_of_these": {"r²SCAN+rVV10": "monoclinic", "r²SCAN": "monoclinic", "PBEsol": "monoclinic", "LDA": "monoclinic", "HSE06": "monoclinic"}, "r²SCAN+rVV10_over_the_polar_phase_in_two_other_quasi_random_arrangements_searched_once_meV_per_formula_unit": [{"monoclinic": -35.5, "antipolar": -14.3, "tetragonal": 24.6, "Pbcn": 98.6}, {"monoclinic": -35.8, "antipolar": -13.0, "tetragonal": 25.3}], "changes": {"from": "ZrO2, stress-free", "the monoclinic (P2₁/c) phase's energy over the polar phase's, in meV per formula unit": {"r²SCAN+rVV10": -0.9, "r²SCAN": -0.6, "PBEsol": -0.7, "LDA": -1.0, "HSE06": 0.2, "methods_agree_on_the_sign": "too close to tell"}, "the antipolar orthorhombic (Pbca) phase's energy over the polar phase's, in meV per formula unit": {"r²SCAN+rVV10": 0.2, "r²SCAN": 0.5, "PBEsol": 0.2, "LDA": 0.0, "HSE06": 0.6, "methods_agree_on_the_sign": "too close to tell"}, "the tetragonal (P4₂/nmc) phase's energy over the polar phase's, in meV per formula unit": {"r²SCAN+rVV10": -1.1, "r²SCAN": -1.8, "PBEsol": -0.4, "LDA": 1.3, "HSE06": -2.1, "methods_agree_on_the_sign": "too close to tell"}, "the polar phase's gap, in eV": {"r²SCAN+rVV10": -0.84, "r²SCAN": -0.83, "PBEsol": -0.73, "LDA": -0.75, "HSE06": -0.87, "methods_agree_on_the_sign": "yes"}, "the polar phase's last filled and first empty levels, in eV": {"HSE06": [0.04, -0.82]}}, "phases": {"polar orthorhombic (Pca2₁)": {"search": "PET-MAD relaxed 51 starts, of which 51 kept this phase, and r²SCAN+rVV10 refined 2.", "r²SCAN+rVV10": {"a_b_c_A": [5.265, 5.053, 5.077], "volume_per_cation_site_A3": 33.77, "by_element": {"Sc": {"coordination": 6.7, "bond_A": 2.163, "bader_charge_e": 2.14}, "Zr": {"coordination": 6.7, "bond_A": 2.145, "bader_charge_e": 2.69}, "Nb": {"coordination": 6.4, "bond_A": 2.042, "bader_charge_e": 2.88}, "O": {"coordination": 3.4, "bond_A": 2.14, "bader_charge_e": -1.34}}, "mean_anion_shifts_from_fluorite_A": {"tetragonal_along_a": 0.358, "polar_along_c": 0.287, "antipolar_along_c": 0.281}, "rms_shift_from_the_pure_phase_A": 0.04}, "r²SCAN": {"a_b_c_A": [5.281, 5.064, 5.091]}, "PBEsol": {"a_b_c_A": [5.251, 5.043, 5.065]}, "LDA": {"a_b_c_A": [5.207, 5.008, 5.025]}, "gap_eV": {"r²SCAN+rVV10": 3.56, "r²SCAN": 3.57, "PBEsol": 3.14, "LDA": 3.15, "HSE06": 4.65}}, "monoclinic (P2₁/c)": {"search": "PET-MAD relaxed 51 starts, of which 51 kept this phase, and r²SCAN+rVV10 refined 2.", "r²SCAN+rVV10": {"a_b_c_A": [5.283, 5.12, 5.224], "angles_deg": [90.0, 90.0, 99.1], "volume_per_cation_site_A3": 34.88, "by_element": {"Sc": {"coordination": 6.6, "bond_A": 2.156, "bader_charge_e": 2.13}, "Zr": {"coordination": 6.7, "bond_A": 2.141, "bader_charge_e": 2.68}, "Nb": {"coordination": 6.4, "bond_A": 2.042, "bader_charge_e": 2.88}, "O": {"coordination": 3.4, "bond_A": 2.138, "bader_charge_e": -1.34}}}, "r²SCAN": {"a_b_c_A": [5.325, 5.146, 5.217], "angles_deg": [90.0, 90.0, 99.4]}, "PBEsol": {"a_b_c_A": [5.289, 5.12, 5.203], "angles_deg": [90.0, 90.0, 99.6]}, "LDA": {"a_b_c_A": [5.233, 5.077, 5.174], "angles_deg": [90.0, 90.0, 99.5]}, "gap_eV": {"r²SCAN+rVV10": 3.52, "r²SCAN": 3.48, "PBEsol": 3.06, "LDA": 3.11, "HSE06": 4.58}, "last_filled_and_first_empty_levels'_shifts_from_the_polar_phase_eV": {"HSE06": [0.0, -0.07]}}, "antipolar orthorhombic (Pbca)": {"search": "PET-MAD relaxed 51 starts, of which 51 kept this phase, and r²SCAN+rVV10 refined 2.", "r²SCAN+rVV10": {"a_b_c_A": [5.253, 5.024, 5.078], "volume_per_cation_site_A3": 33.5, "by_element": {"Sc": {"coordination": 6.8, "bond_A": 2.17, "bader_charge_e": 2.14}, "Zr": {"coordination": 6.8, "bond_A": 2.148, "bader_charge_e": 2.69}, "Nb": {"coordination": 6.6, "bond_A": 2.051, "bader_charge_e": 2.88}, "O": {"coordination": 3.4, "bond_A": 2.142, "bader_charge_e": -1.34}}}, "r²SCAN": {"a_b_c_A": [5.262, 5.037, 5.092]}, "PBEsol": {"a_b_c_A": [5.241, 5.014, 5.066]}, "LDA": {"a_b_c_A": [5.204, 4.978, 5.025]}, "gap_eV": {"r²SCAN+rVV10": 3.63, "r²SCAN": 3.61, "PBEsol": 3.19, "LDA": 3.22, "HSE06": 4.71}, "last_filled_and_first_empty_levels'_shifts_from_the_polar_phase_eV": {"HSE06": [-0.12, -0.06]}}, "tetragonal (P4₂/nmc)": {"search": "PET-MAD relaxed 51 starts, of which 51 kept this phase, and r²SCAN+rVV10 refined 2.", "r²SCAN+rVV10": {"a_b_c_A": [5.2, 5.078, 5.077], "volume_per_cation_site_A3": 33.51, "by_element": {"Sc": {"coordination": 6.5, "bond_A": 2.17, "bader_charge_e": 2.14}, "Zr": {"coordination": 6.7, "bond_A": 2.154, "bader_charge_e": 2.7}, "Nb": {"coordination": 4.3, "bond_A": 1.926, "bader_charge_e": 2.85}, "O": {"coordination": 3.3, "bond_A": 2.146, "bader_charge_e": -1.34}}, "rms_shift_from_the_pure_phase_A": 0.07, "share_of_Hf_and_Zr_with_eight_bonds_of_those_that_vacancies_allow": 1}, "r²SCAN": {"a_b_c_A": [5.225, 5.089, 5.088]}, "PBEsol": {"a_b_c_A": [5.176, 5.066, 5.065]}, "LDA": {"a_b_c_A": [5.107, 5.028, 5.027]}, "gap_eV": {"r²SCAN+rVV10": 3.86, "r²SCAN": 3.86, "PBEsol": 3.44, "LDA": 3.39, "HSE06": 4.96}, "last_filled_and_first_empty_levels'_shifts_from_the_polar_phase_eV": {"HSE06": [-0.19, 0.11]}}, "non-polar orthorhombic (Pbcn)": {"search": "PET-MAD relaxed 51 starts, of which 51 kept this phase, and r²SCAN+rVV10 refined 2.", "not_found": "In r²SCAN+rVV10 it relaxed to a structure nearer to the tetragonal phase. It ended 0.07 Å rms from the pure tetragonal phase, with 0 atoms over 0.7 Å from its sites, and 2% of the way to the antipolar phase. That end lies at +25.7 meV per formula unit from the polar phase."}}, "r²SCAN+rVV10_structure_of_the_polar_phase": {"cell_A": [[10.531, 0.0, 0.0], [0.0, 10.106, 0.0], [0.0, 0.0, 10.154]], "fractional_positions": {"Sc": "0.0160 0.0082 0.0012", "Zr": "0.0161 0.0088 0.4993; 0.9838 0.2392 0.2482; 0.9859 0.2391 0.7509; 0.0150 0.5083 0.0008; 0.0143 0.5086 0.5005; 0.9844 0.7444 0.2512; 0.9839 0.7441 0.7533; 0.2326 0.0096 0.2478; 0.2330 0.0075 0.7508; 0.2621 0.2390 0.9959; 0.2657 0.2409 0.4997; 0.2344 0.5084 0.7506; 0.2656 0.7443 0.9986; 0.2640 0.7415 0.5005; 0.5146 0.0095 0.0006; 0.5154 0.0069 0.5001; 0.4871 0.2414 0.2522; 0.4847 0.2408 0.7498; 0.5158 0.5082 0.9993; 0.5158 0.5069 0.5009; 0.4842 0.7416 0.2487; 0.4852 0.7411 0.7493; 0.7356 0.0093 0.2485; 0.7356 0.0093 0.7512; 0.7669 0.2397 0.9995; 0.7667 0.2417 0.5008; 0.7346 0.5097 0.2497; 0.7355 0.5083 0.7507; 0.7675 0.7437 0.9993; 0.7648 0.7417 0.5007", "Nb": "0.2334 0.5085 0.2490", "O": "0.1337 0.1486 0.1267; 0.1166 0.1448 0.3754; 0.1342 0.1432 0.6243; 0.1191 0.1463 0.8742; 0.0700 0.4150 0.1875; 0.1878 0.4129 0.4225; 0.0682 0.4081 0.6777; 0.1833 0.4106 0.9315; 0.1409 0.6388 0.1302; 0.1162 0.6419 0.3743; 0.1345 0.6433 0.6262; 0.1155 0.6438 0.8782; 0.0680 0.9087 0.1820; 0.1842 0.9097 0.4297; 0.0665 0.9093 0.6781; 0.1836 0.9088 0.9282; 0.3826 0.1133 0.1258; 0.3659 0.1053 0.3753; 0.3840 0.1062 0.6250; 0.3668 0.1046 0.8753; 0.3123 0.3523 0.1869; 0.4353 0.3377 0.4330; 0.3163 0.3402 0.6803; 0.4317 0.3400 0.9319; 0.3809 0.6022 0.1280; 0.3594 0.6016 0.3710; 0.3843 0.6054 0.6237; 0.3665 0.6065 0.8753; 0.3182 0.8421 0.1784; 0.4340 0.8361 0.4311; 0.3165 0.8391 0.6804; 0.4347 0.8392 0.9314; 0.6335 0.1453 0.1259; 0.6163 0.1439 0.3755; 0.6344 0.1438 0.6256; 0.6150 0.1444 0.8760; 0.5655 0.4097 0.1812; 0.6843 0.4093 0.4302; 0.5666 0.4097 0.6809; 0.6831 0.4095 0.9311; 0.6330 0.6444 0.1255; 0.6134 0.6428 0.3757; 0.6343 0.6431 0.6255; 0.6168 0.6445 0.8753; 0.5650 0.9116 0.1820; 0.6840 0.9102 0.4311; 0.5658 0.9099 0.6806; 0.6824 0.9117 0.9323; 0.8824 0.1058 0.1253; 0.8669 0.1064 0.3750; 0.8847 0.1054 0.6248; 0.8646 0.1094 0.8733; 0.8190 0.3427 0.1799; 0.9357 0.3395 0.4310; 0.8174 0.3404 0.6805; 0.9353 0.3407 0.9318; 0.8862 0.6078 0.1263; 0.8646 0.6057 0.3766; 0.8849 0.6066 0.6266; 0.8663 0.6041 0.8768; 0.8147 0.8388 0.1831; 0.9341 0.8393 0.4313; 0.8152 0.8398 0.6811; 0.9314 0.8403 0.9297"}}, "run_times": ["one phase's search with PET-MAD, and its r²SCAN+rVV10 relaxations in our DFT code, 3 runs (96 atoms): 183 to 245 s each on 4 vCPUs (AMD EPYC).", "one phase's search with PET-MAD, and its r²SCAN+rVV10 relaxations in our DFT code, 17 runs (96 atoms): 123 to 394 s each on 8 vCPUs (AMD EPYC).", "tighter r²SCAN+rVV10 relaxations of the phases in our DFT code, 13 runs (96 atoms): 39 to 261 s each on 8 vCPUs (AMD EPYC, Intel Xeon).", "r²SCAN+rVV10 single points in our DFT code, with a search for lower electronic states and Bader charges (96 atoms): 859 s on 16 vCPUs (AMD EPYC).", "the phases, bands and saddle relaxed again in r²SCAN, in our DFT code, with steps from PET-MAD (96 atoms): 1,665 s on 8 vCPUs (AMD EPYC).", "tighter r²SCAN relaxations of the phases in our DFT code (96 atoms): 1,302 s on 8 vCPUs (Intel Xeon).", "r²SCAN single points in our DFT code, with a search for lower electronic states (96 atoms): 314 s on 16 vCPUs (AMD EPYC).", "the phases, bands and saddle relaxed again in PBEsol, in our DFT code, with steps from PET-MAD (96 atoms): 1,194 s on 8 vCPUs (AMD EPYC).", "tighter PBEsol relaxations of the phases in our DFT code (96 atoms): 152 s on 8 vCPUs (Intel Xeon).", "PBEsol single points in our DFT code, with a search for lower electronic states (96 atoms): 108 s on 16 vCPUs (AMD EPYC).", "the phases, bands and saddle relaxed again in LDA, in our DFT code, with steps from PET-MAD (96 atoms): 3,044 s on 8 vCPUs (AMD EPYC).", "tighter LDA relaxations of the phases in our DFT code (96 atoms): 130 s on 8 vCPUs (Intel Xeon).", "LDA single points in our DFT code, with a search for lower electronic states (96 atoms): 137 s on 16 vCPUs (Intel Xeon).", "HSE06 single points in our DFT code, with a search for lower electronic states (96 atoms): 71 s on one H200.", "r²SCAN+rVV10 single points in our DFT code, with a search for lower electronic states, 3 runs (96 atoms): 73 to 154 s each on 16 vCPUs (AMD EPYC).", "HSE06 single points in our DFT code, with a search for lower electronic states (96 atoms): 63 s on one H100."]}